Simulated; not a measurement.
{"formula": "Ru5Pt7", "space_group": "Cm", "property": "Mössbauer parameters", "of": {"nucleus": "99Ru"}, "method": {"name": "r²SCAN", "program": "dft", "known_error": "In our tests its isomer shifts missed 11 measured ones by 0.06 mm/s on average, of a range of 1.9."}, "notes": ["The parameters are for atoms at rest. Velocities are for the γ ray of 89.4 keV. The coupling is eQVzz, for the excited level's tabulated quadrupole moment Q of +231 mb (Stone, IAEA, INDC(NDS)-0833, 2021). A site's number counts its element's sites in the structure's order.", "The isomer shift is against Ru metal, from the density at the nucleus by a straight line that is fitted to the measured shifts of 11 sites. Four of those are complex ions, which we calculated in salts of our own choice. We haven't compared this nucleus's calculated couplings with measured ones.", "Spin–orbit coupling is left out, which can move the gradients at and beside Pt. In our tests it moved some heavy elements' by next to nothing, and Bi's in Bi₂Se₃ by over half.", "Where the asymmetry is near 1, the signs and Vzz's axis say little."], "values": {"sites": {"Ru1": {"isomer_shift_mm_per_s": -0.3, "quadrupole_coupling_mm_per_s": -0.12, "Vzz_1e21_V_per_m2": -1.59, "asymmetry": 0.67, "Vzz_axis": "at 28° to its shortest bond (to Ru)"}, "Ru2": {"isomer_shift_mm_per_s": -0.18, "quadrupole_coupling_mm_per_s": 0.06, "Vzz_1e21_V_per_m2": 0.76, "asymmetry": 0.92, "Vzz_axis": "along b"}, "Ru3": {"isomer_shift_mm_per_s": -0.25, "quadrupole_coupling_mm_per_s": -0.14, "Vzz_1e21_V_per_m2": -1.81, "asymmetry": 0.3, "Vzz_axis": "towards a neighbouring Ru"}, "Ru4": {"isomer_shift_mm_per_s": -0.06, "quadrupole_coupling_mm_per_s": -0.12, "Vzz_1e21_V_per_m2": -1.54, "asymmetry": 0.78, "Vzz_axis": "at 54° to its shortest bond (to Ru)"}, "Ru5": {"isomer_shift_mm_per_s": -0.17, "quadrupole_coupling_mm_per_s": -0.11, "Vzz_1e21_V_per_m2": -1.43, "asymmetry": 0.85, "Vzz_axis": "at 18° to its shortest bond (to Ru)"}}, "mean_isomer_shift_mm_per_s": -0.19}, "structure": {"cell": {"a": 11.666, "b": 3.846, "c": 8.688, "beta": 116.53}, "sites": [["Ru", "2a", 0, 0, 0], ["Ru", "2a", 0.073, 0, 0.7544], ["Ru", "2a", 0.1794, 0, 0.5208], ["Ru", "2a", 0.4217, 0, 0.7542], ["Ru", "2a", 0.8334, 0, 0.5224], ["Pt", "2a", 0.2496, 0, 0.2616], ["Pt", "2a", 0.3378, 0, 0.0055], ["Pt", "2a", 0.5029, 0, 0.5163], ["Pt", "2a", 0.5886, 0, 0.267], ["Pt", "2a", 0.6619, 0, 0.0016], ["Pt", "2a", 0.7535, 0, 0.7595], ["Pt", "2a", 0.92, 0, 0.2636]], "relaxed_in": "r²SCAN", "starting_structure": "a calculated one from the Alexandria database"}, "ground_state": {"method": "r²SCAN", "program": "dft", "energy_above_hull_meV_per_atom": 13, "magnetic_order": "none"}, "notes_on_the_results": {"notes": ["At Ru1, a coarser mesh of k-points changes the quadrupole coupling by 0.01 mm/s.", "At Ru2, a coarser mesh of k-points changes the quadrupole coupling by 0.01 mm/s.", "At Ru3, a coarser mesh of k-points changes the quadrupole coupling by 0.01 mm/s.", "At Ru5, a coarser mesh of k-points changes the quadrupole coupling by 0.01 mm/s.", "By Löwdin's projections, Ru1's d orbitals hold 7.24 electrons, and dxy + dx²−y² − (dxz + dyz)/2 − dz² is −0.01, with z along the axis of Vzz; Ru3's d orbitals hold 7.21 electrons, and dxy + dx²−y² − (dxz + dyz)/2 − dz² is −0.07, with z along the axis of Vzz; Ru4's d orbitals hold 7.13 electrons, and dxy + dx²−y² − (dxz + dyz)/2 − dz² is −0.02, with z along the axis of Vzz. These counts move charge from anions to cations, so they compare only between sites with like neighbours, and to about 0.03 electron. A positive imbalance makes Vzz more positive, but uneven p orbitals, which aren't counted, often outweigh it."]}, "run_times": {"this_property": ["r²SCAN single point with electric field gradients, 2 runs (12 atoms): 30 s (525 k-points) and 68 s (1,152 k-points) on 16 vCPUs (AMD EPYC).", "r²SCAN single point (12 atoms, 525 k-points): 50 s on 16 vCPUs (AMD EPYC).", "Together these used 39 vCPU-minutes."]}}